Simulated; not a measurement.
{"formula": "Bi4MgTe7", "space_group": "P-3m1", "property": "effective masses", "method": {"name": "r²SCAN+rVV10 without spin–orbit coupling or phonons, as the bare bands' conductivity masses, averaged over each edge's carriers at 300 K", "program": "The DFT code and BoltzTraP2 26.3.1", "known_error": "In our tests on two lead chalcogenides, of whose gaps spin–orbit coupling takes much, masses without it were about four times the measured ones or more."}, "notes": ["A carrier's mass is the harmonic mean over directions.", "The distance to the next band is the least at one k-point, among the states within 0.1 eV of the edge.", "The remaining notes are on the crystal's structure and ground state.", "The ground state's two gaps alone don't show whether spin–orbit coupling has inverted the bands.", "Without spin–orbit coupling, the gap in r²SCAN+rVV10 of a compound of Pb, Bi or Po can be far wider than the real one, as it is in PbTe and Bi₂Te₃.", "With spin–orbit coupling a gap in r²SCAN+rVV10 is usually too narrow, unless the bands are inverted, so it needn't be nearer the real one than the gap without."], "caution": "Some of these results are doubtful; see the notes after them.", "structure": {"cell": {"a": 4.366, "c": 24.413}, "sites": [["Bi", "2d", "1/3", "2/3", 0.152], ["Bi", "2d", "1/3", "2/3", 0.416], ["Mg", "1a", 0, 0, 0], ["Te", "1b", 0, 0, 0.5], ["Te", "2c", 0, 0, 0.2219], ["Te", "2d", "1/3", "2/3", 0.6547], ["Te", "2d", "1/3", "2/3", 0.9342]], "relaxed_in": "r²SCAN+rVV10", "starting_structure": "a calculated one, made by putting other elements into a structure from the Materials Project or the Crystallography Open Database and relaxing it with the learned potential PET-OMat"}, "values": {"electron_mass_mₑ": 0.26, "electron_masses_by_direction_mₑ": {"in the ab plane": 0.18, "along c": 2.7}, "electron_density_of_states_mass_mₑ": 0.29, "effective_density_of_conduction_states_at_300_K_per_cm3": 3.9e+18, "conduction_bottom_at": "Γ", "distance_to_the_next_conduction_band_eV": 0.15, "hole_mass_mₑ": 0.37, "hole_masses_by_direction_mₑ": {"in the ab plane": 0.29, "along c": 0.75}, "hole_density_of_states_mass_mₑ": 0.33, "effective_density_of_valence_states_at_300_K_per_cm3": 4.8e+18, "valence_top_at": "Γ", "distance_to_the_next_valence_band_eV": 0.05}, "ground_state": {"method": "r²SCAN+rVV10", "program": "dft", "energy_above_hull_meV_per_atom": 4, "magnetic_order": "none"}, "notes_on_the_results": {"notes": ["Spin–orbit coupling, which is left out, takes much of HSE06's gap, so the real masses may be far from these, and even several times lighter.", "Spin–orbit coupling may invert these bands, which would make these masses false.", "With spin–orbit coupling the conduction bottom is at A, so the electrons' masses may differ from these.", "With spin–orbit coupling the valence top is at A, so the holes' masses may differ from these."]}, "run_times": {"this_property": ["r²SCAN+rVV10 single point with band energies, 4 runs (12 atoms, 98 k-points): from 28 s (bands at 28 k-points) to 87 s (bands at 202 k-points) on 4 vCPUs, summing to 3.6 min.", "r²SCAN+rVV10 single point with band energies, 2 runs (12 atoms, 98 k-points, bands at 320 k-points): 16 to 20 s each on 16 vCPUs (AMD EPYC).", "BoltzTraP2, band interpolation and Boltzmann transport (12 atoms, 7 bands, 400 irreducible k-points): 19 s on 4 vCPUs (AMD EPYC).", "Together these used 25 vCPU-minutes."]}}